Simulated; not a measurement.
{"formula": "AlTi7N8", "space_group": "Fm-3m", "property": "Bader charges", "method": {"name": "r²SCAN, with Bader's analysis of the density", "program": "our DFT code", "known_error": "In our tests on over 100 crystals, our DFT code's and VASP's mean charges of an element differed by 0.01 e in the median, and by about 0.3 e at most, in perchlorates, where our DFT code's match a calculation with all the electrons."}, "notes": ["Sites are numbered by element in the order of the structure's list, and are given only where an element's atoms differ by 0.05 e or more.", "A Bader charge is not an oxidation state: in a salt it's usually smaller, and in an alloy it also counts how the atoms share the space.", "Our own script averages the atoms' charges, and gives any maximum of the density on a bond between two like atoms of a non-metal or metalloid to those atoms.", "Electrons between the atoms, as in an electride, count as an atom's unless the density has a maximum there."], "values": {"mean_charges_e": {"Al": 2.54, "Ti": 1.83, "N": -1.92}, "charges_of_unlike_sites_e": {"Ti1": 1.73, "Ti2": 1.85, "N1": -1.83, "N2": -1.95}, "mean_basin_volumes_Å3": {"Al": 3.4, "Ti": 7.7, "N": 11.6}}, "structure": {"cell": {"a": 8.427}, "sites": [["Al", "4a", 0, 0, 0], ["Ti", "4b", 0.5, 0.5, 0.5], ["Ti", "24d", 0, 0.25, 0.25], ["N", "8c", 0.25, 0.25, 0.25], ["N", "24e", 0.2422, 0, 0]], "relaxed_in": "r²SCAN", "starting_structure": "an ordered model of a disordered alloy, made by putting other elements into a structure from the Materials Project or the Crystallography Open Database and relaxing it with the learned potential PET-OMat"}, "ground_state": {"method": "r²SCAN", "program": "our DFT code", "energy_above_hull_meV_per_atom": 72, "magnetic_order": "none"}, "run_times": {"this_property": ["Our DFT code, r²SCAN single point with Bader charges (16 atoms, 11×11×11 k-mesh): 23 s on 4 vCPUs (AMD EPYC)."]}}